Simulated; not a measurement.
{"step": "Si2Cl6* → SiCl2SiCl3* + Cl*", "covered_by": "I*, 8 in the cell, or 5.2 a nm²", "face": "NbSi₂(10-12)", "about": "Part of a network of reactions for the thermal atomic layer deposition of NbSi2 on itself. The slab was cut from the crystal at rev-vdW-DF2's lattice (a = 4.810, c = 6.607 Å), and is 7.6 Å thick, with its lowest 52% of atoms held and Si outermost. In rev-vdW-DF2 it had the lowest surface energy, by only 1 to 3%, of 24 endings of 6 low-index faces that aren't polar, each in its smallest cell, at chemical potentials midway between those of the film's equilibria with its two neighbouring solids. In rev-vdW-DF2's tests of this slab with Cl, CO and an adatom, a finer k-mesh than the energies' moved an energy of adsorption by up to 0.006 eV (0.5%), a wider cell (where the site was the same) by 0.01 eV (1.0%), and more held layers by 0.03 eV (2.5%), where the percentages are of those energies' mean size.", "method": "Plane-wave PAW DFT in our DFT code. rev-vdW-DF2 made the structures and vibrations, from starts that learned potentials proposed, and r²SCAN+rVV10, optB88-vdW and RPBE are single points on those structures. optB88-vdW is close kin to rev-vdW-DF2, so their agreement shows little. RPBE has no dispersion, so it binds large fragments too weakly, to the slab and to each other. A star marks what is adsorbed. Energies are electronic, with no zero-point energy unless they say so. PET-MAD ran with D3 dispersion. The slab is Nb27Si60, with its lowest 45 atoms held, in a cell of 1.53 nm² by 27.5 Å, with a dipole correction. Its k-mesh is 2×2 shifted for structures and 3×3 shifted for energies, which are extrapolated from a Gaussian smearing of 0.2 eV. Each energy had a search for lower electronic states. rev-vdW-DF2's also tested for a magnet, and the other methods have spin only where it found one. In a bond or a structure the slab's atoms are marked (s) and the layer's (l), and z is from the slab's highest atom under the layer alone. Atoms count as bonded within 1.22 times the sum of their covalent radii plus 0.1 Å, and hollows of different stacking aren't told apart. Wavenumbers are with the slab held still, so by the reduced mass the stretch of a bond to one of its atoms is too low, by up to about half where that atom is much the lighter. The layer is held still too, so the stretch of a heavy atom's bond to one of its light atoms can be several times too low. The layer's copies are spectators, and whatever the equation names is added to them. Every structure has that same count, which stay whole on the slab but are arranged anew, and its energy is taken against the layer alone, as its own search arranged it, which needn't be the lowest way. What is added can squeeze the spectators into the rest of a small cell, which can cost more than on a wide face at this coverage. Only a metal atom that is added, bare or in a complex, may bond to spectators, and not if one of its ligands is their like. Any other bond to one counts as another species, and so as another step. Whether such a layer would form, or last at a process's temperature, isn't tested here. Each reactant and product is at its lowest found, in a cell of its own with the whole layer. But Si2Cl6* was sought by landing the free molecule, so a lower form may lie behind a barrier. A path may pass through such a form, and the values still count from the given one.", "the_layer_alone_in_rev-vdW-DF2": {"copies_by_their_bonds": {"I to 1 Nb and 1 Si": 6, "I to 1 Si": 2}}, "search": "The learned potential PET-MAD began 18 scans and 40 guesses with the bonds half made, tried tops in 64 further arrangements of the spectators, and refined the lowest. DFT tried 2 of its lowest paths, and a lower one may exist. Moves between sites, of the spectators too, are taken to be faster than the step.", "known_errors": ["Against 15 barriers of small molecules on Ru, Rh, Ir and NiAl, derived from measurements (three are those of functionals that match molecular beams, one of them RPBE), the mean absolute error was 0.41 eV (46% of the mean size) in rev-vdW-DF2, 0.50 (55%) in r²SCAN+rVV10, 0.35 (39%) in optB88-vdW and 0.16 (18%) in RPBE. On average rev-vdW-DF2 put the 7 from the gas 0.56 eV (77%) too low, the 5 splittings on the surface 0.29 eV (31%) too low and the 3 recombinations 0.28 eV (22%) too high. In rev-vdW-DF2, 29 differences between them of over 0.2 eV (0.87 on average) were 58% off, and 86% had the right sign. So rev-vdW-DF2 missed our pass mark (0.2 eV and 25%, with differences under 50% off and 85% right in sign). RPBE met it. Trends between faces are barely tested. No measured case had a halogen, a precursor or a large ligand, or was on Mo or a silicide.", "That check is of clean faces. Among spectators only two values were checked, water's binding among O on Ru and CO's barrier to burning among O on Rh (with 0.44 of a layer, against the measured 0.5), and the mean absolute error was 0.18 eV (20% of the mean size) in rev-vdW-DF2, 0.33 (37%) in r²SCAN+rVV10, 0.18 (21%) in optB88-vdW and 0.27 (30%) in RPBE. These are too few for a pass.", "A lower arrangement may exist. A fragment that is no step's reactant has seldom had such a start.", "Of 161 random states and tops on covered faces, a search twice as long from another seed found one lower by over 0.1 eV for 29 (18%), by 1.12 eV at most, and only a higher one for 25. It found one for 1 of the 2 that had none.", "In 14 random cases with no spin in the narrower cells, VASP's r²SCAN+rVV10 gave the saddles' heights over their two ends within 0.008 eV of this program's on average (1.0% of their mean size), and 0.04 eV at worst."], "outcome": "The top is a saddle that was converged on DFT's forces, with a negative curvature along its mode. DFT relaxations from its two sides gave the structures before and after it. Those could stop at 0.05 eV/Å, so either may be a shelf and no true minimum. It's the highest point of a path of several stages, not all of which DFT followed. The reactants are still whole on both sides of this saddle, so it only changes how they're bound. ", "top_above_the_reactants_eV": {"covered": {"rev-vdW-DF2": 1.14, "r²SCAN+rVV10": 1.34, "optB88-vdW": 1.2, "RPBE": 2.08, "range": "0.94 eV, 65% of their mean size (0.20 eV without RPBE)"}, "clean": {"rev-vdW-DF2": 0.29, "r²SCAN+rVV10": 0.4, "optB88-vdW": 0.33, "RPBE": 0.71}}, "top_above_the_free_molecule_eV": {"covered": {"rev-vdW-DF2": 0.56, "r²SCAN+rVV10": 0.73, "optB88-vdW": 0.42, "RPBE": 2.44, "range": "2.02 eV, 195% of their mean size (0.31 eV without RPBE)", "signs": "agree"}, "clean": {"rev-vdW-DF2": -0.23, "r²SCAN+rVV10": -0.14, "optB88-vdW": -0.34, "RPBE": 1.14}}, "rise_of_the_top_from_the_clean_face_eV": {"rev-vdW-DF2": 0.8, "r²SCAN+rVV10": 0.87, "optB88-vdW": 0.76, "RPBE": 1.3, "range": "0.54 eV, 58% of their mean size (0.11 eV without RPBE)", "signs": "agree"}, "rates": {"about": "By transition-state theory, at kT/h over the highest in free energy of the top and the two sides, with no tunnelling, diffusion or count of equivalent paths. Where two fragments meet, a constant is per site, and is to be multiplied by both coverages. The adsorbate's atoms vibrate harmonically on a rigid slab, with imaginary modes and those under 50 cm⁻¹ raised to that, which understates the entropy of what is loosely bound. They leave out the layer's own vibrations and the entropy of its arrangements. The products apart have no energy here, so no rise to them is counted.", "°C": [200, 300, 400], "forward": {"rev-vdW-DF2_zero_point_change_to_the_top_eV": -0.02, "rev-vdW-DF2_prefactor_over_the_top_at_300_°C_per_s": "4.5e+11", "log10_rate_constant_per_s": {"rev-vdW-DF2": [-0.3, 1.8, 3.3], "r²SCAN+rVV10": [-2.4, 0.1, 1.8], "optB88-vdW": [-0.9, 1.3, 2.8], "RPBE": [-10.3, -6.4, -3.7], "range": [10.0, 8.2, 7.0], "range_without_RPBE": [2.1, 1.7, 1.5]}}, "from_the_gas": {"about": "Of an ideal gas that is trapped at every collision, and then either leaves or takes this step, on 15 sites a nm². It assumes a free way to where the path begins, which may be a ready hole in the layer, so the real chance may be orders of magnitude lower.", "collisions_per_site_and_s_at_10_Pa": [4900.0, 4500.0, 4100.0], "log10_chance_per_collision_if_the_way_in_is_free": {"rev-vdW-DF2": [-11.7, -10.5, -9.6], "r²SCAN+rVV10": [-13.5, -12.0, -10.8], "optB88-vdW": [-10.2, -9.2, -8.5], "RPBE": [-31.6, -26.9, -23.6], "range": [21.4, 17.7, 15.1], "range_without_RPBE": [3.3, 2.8, 2.3]}}}, "in_rev-vdW-DF2": {"apart": {"Si2Cl6*": "no bond to the slab", "Cl*": "Cl to 1 Si"}, "along_the_path": {"before": {"eV_against_the_top_on_the_structures_mesh": -1.12, "parting_Si5–Cl8_Å": 2.06, "bonded": "no bond to the slab"}, "top": {"eV_against_the_top_on_the_structures_mesh": 0.0, "parting_Si5–Cl8_Å": 2.17, "bonded": "Si to 1 Si"}, "after": {"eV_against_the_top_on_the_structures_mesh": -0.13, "parting_Si5–Cl8_Å": 2.23, "bonded": "Si to 1 Si"}}, "at_the_top": {"bonds_to_the_slab_Å": {"Si5–Si(s)": [2.68]}, "own_bonds_Å": {"Cl1–Si2": 2.08, "Si2–Cl3": 2.06, "Si2–Cl4": 2.06, "Si2–Si5": 2.38, "Si5–Cl6": 2.15, "Si5–Cl7": 2.1, "Si5–Cl8": 2.17}, "bader_charge_e": -0.49, "bader_charges_e": {"Cl1": -0.73, "Si2": 1.98, "Cl3": -0.72, "Cl4": -0.73, "Si5": 1.87, "Cl6": -0.72, "Cl7": -0.73, "Cl8": -0.71}, "work_function_eV": {"the_layer_alone": 4.75, "with_it": 5.49}, "wavenumbers_cm-1": "26i 11 22 29 57 64 85 90 114 125 132 145 149 164 179 196 199 287 339 452 474 529 543 551", "to_the_nearest_spectators_Å": ["Cl8–I(l) 3.30", "Cl7–I(l) 3.43", "Cl6–I(l) 3.44"], "structure_Å": "Cl1 0.00 0.00 5.23; Si2 1.45 -1.46 4.95; Cl3 3.10 -0.86 6.02; Cl4 0.74 -3.19 5.84; Si5 2.04 -1.80 2.67; Cl6 2.90 0.16 2.54; Cl7 3.63 -3.14 2.99; Cl8 0.38 -3.13 2.28; Si(s) 2.05 -1.55 0.00; I(l) -0.94 -6.15 2.32; I(l) 6.61 -2.63 1.37; I(l) 5.97 1.70 2.43"}}, "notes": ["The two faces' tops are bound in unlike ways, so their difference includes a change of path.", "In RPBE the reactant lies above the free molecule at this structure, so barriers and rates from that state mean little there."], "run_times": ["a search for a fragment's layers with the learned potential PET-MAD (103 atoms): 1,825 s on 16 vCPUs (AMD EPYC).", "anneals by molecular dynamics, and relaxations with a learned potential, and not DFT (95 atoms): 102 s on one shared H100.", "relaxations with a learned potential, and not DFT (95 atoms): 1 s on one shared H100.", "rev-vdW-DF2 relaxation of a slab in our DFT code, 5 runs (95 atoms): 90 to 130 s each on 16 vCPUs (AMD EPYC).", "rev-vdW-DF2 single point on a slab in our DFT code, with a search for lower electronic states, 4 runs (95 to 103 atoms): 45 to 353 s each on 16 vCPUs (AMD EPYC).", "a search for a fragment's poses with the learned potential PET-MAD (95 atoms): 624 s on 16 vCPUs (AMD EPYC).", "a search for a step's saddles with the learned potential PET-MAD, 2 runs (95 to 103 atoms): 2,530 to 2,752 s each on 16 vCPUs (AMD EPYC).", "a search for a fragment's poses among spectators with the learned potential PET-MAD (103 atoms): 489 s on 16 vCPUs (AMD EPYC).", "rev-vdW-DF2 search for a saddle and its ends in our DFT code, with the learned potential PET-MAD choosing the steps (103 atoms): 3,914 s on 16 vCPUs (AMD EPYC).", "r²SCAN+rVV10 single point on a slab in our DFT code, with a search for lower electronic states, 2 runs (95 to 103 atoms): 211 to 364 s each on 16 vCPUs (AMD EPYC, Intel Xeon).", "optB88-vdW single point on a slab in our DFT code, with a search for lower electronic states, 2 runs (95 to 103 atoms): 71 to 77 s each on 16 vCPUs (AMD EPYC).", "RPBE single point on a slab in our DFT code, with a search for lower electronic states, 2 runs (95 to 103 atoms): 65 to 89 s each on 16 vCPUs (Intel Xeon).", "rev-vdW-DF2 force constants of an adsorbate by finite differences in our DFT code, 2 runs (103 atoms): 485 to 957 s each on 16 vCPUs (AMD EPYC, Intel Xeon)."]}